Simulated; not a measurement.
{"material": "amorphous SiO₂/largely crystalline HfO₂ with an oxide layer of 75% Ga and 25% Nd", "family": "dipole layers between amorphous silica and largely crystalline hafnia", "design": {"dopant": "Ga", "codopant": "Nd", "share": 25}, "added_cations_1e14_per_cm2": {"Ga": 5.44, "Nd": 1.81}, "method": "Learned potentials made this structure. NEP89 quenched the two films, and PET-MAD relaxed them, and then, with every mass set to 25 u, melted the middle of the stack at 5000 K, held it at 3200 K for 4.5 ps, cooled it to 1400 K in 9 ps and then to 100 K, and relaxed it. r²SCAN in our DFT code at 500 eV (PAW, Γ point, dipole correction) then relaxed it for up to 12 steps, towards 0.12 eV/Å. Atoms tagged 0 stayed where the potentials put them, and those tagged 2 moved as one body. The undoped stacks' and crystalline oxides' values were calculated beforehand in our DFT code, with the same PAW files. A threshold shift is the vacuum step of a blank, which is the same stack with a layer of HfO₂, less this stack's. The learned potential is poor for open 4f shells, so it melted La in place of Nd, and only the DFT relaxation tells the two apart. There Nd is trivalent, with its 4f electrons held in the core, so their levels are left out of the gap.", "check_against_measurements": "This method missed its check: for six elements, differences between mean shifts were 0.32 V off, where 0.25 was allowed and predicting no change gives 0.44. That supports a large change's direction, and not its size. The other quantities are unchecked. No measured shift was compared for Ga. No measured shift was compared for Nd.", "limits": "There is no silicon channel, gate metal or fixed charge, and the layer was put at the interface by hand. The potentials have no explicit long-range electrostatics. PET-MAD's energies favour large dipoles more than r²SCAN's do, so it probably exaggerates differences between layers. The slab's free faces can set its gap. The melt's height is fixed by an assumed volume for each oxide, which the added thickness mostly repeats.", "note": "This is one small glass. Its step scatters from glass to glass by 0.6 to 1.2 V, depending on the layer, so only the mean of many is a prediction. A state's shares are as our DFT code divides it among the atoms, and another division would give other shares.", "caution": "Some of these results are doubtful; see the notes after them.", "zero_of_the_shifts": "The blank only adds HfO₂ to HfO₂, which should shift nothing, yet its vacuum step lies 0.26 ± 0.05 V from that of the stack with no layer, for an unknown cause. So the zero of these shifts is unsure by about that much, and those from the blank were mostly more negative than the measured ones. This layer's mean shift is negative from the blank and positive from the stack with no layer, so the calculation doesn't show which way it moves a threshold.", "threshold_shift_of_all_cells_V": {"mean": -0.177, "standard_error": 0.075, "cells": 128, "mean_from_the_stack_with_no_layer": 0.088}, "r2SCAN": {"vacuum_step_hafnia_less_silica_eV": -0.151, "slab_gap_eV": 3.954, "highest_filled_state_shares": {"Si": 0.0, "O": 0.95, "Hf": 0.04, "Nd": 0.0, "Ga": 0.0}, "lowest_empty_state_shares": {"Si": 0.06, "O": 0.63, "Hf": 0.03, "Nd": 0.07, "Ga": 0.2}, "threshold_shift_V": -1.096, "largest_force_left_eV_per_angstrom": 0.088, "dopants": {"Ga": {"effective_coordination_number": 3.94, "oxygen_bond_angstrom": 1.851, "share_of_its_oxygens_on_Si": 0.13, "share_of_its_oxygens_on_Hf": 0.53}, "Nd": {"effective_coordination_number": 4.76, "oxygen_bond_angstrom": 2.346, "share_of_its_oxygens_on_Si": 0.2, "share_of_its_oxygens_on_Hf": 0.5}}, "Si_O_Si_bridges": 46, "oxygens_on_one_Si": 4, "O_O_bonds": 0}, "structure_from_the_learned_potentials": {"cell_angstrom": [10.5, 10.5, 29.0], "elements": "Si O O O O O O Si O Si O O Si O Si Si O O O O O O O Si O Si Si Si O Si O O Si O Si O O O Si Si O O O O O O Si Si O O O O O O Si Si O O O O O Si Si O O O O Si O Si O Si Hf O O Hf O O Hf Hf Hf O O Hf O O Hf O O O O O O Hf Hf O O Hf O O O O O O O O Hf O O Hf O O Hf Hf O O Hf O O O O O O Hf O Hf O O O Hf O O O Hf Hf Hf Hf O O O O O Hf Hf Nd O Ga O O O O Ga O Ga Ga O Ga O Nd O O O O Ga", "tags": "11101010101011101001100101010110001111101001011000011100110100110100000121111222111222112121221211121112111222122122121122212111121221212121222211111111111111111111", "positions_angstrom": [[8.356, 3.483, 11.699], [2.662, 10.379, 11.136], [0.771, 6.174, 13.277], [4.388, 4.452, 6.208], [2.788, 8.061, 12.094], [7.135, 4.186, 6.14], [1.819, 2.19, 11.893], [8.097, 5.47, 6.516], [7.019, 2.704, 12.245], [2.338, 1.19, 5.952], [6.321, 1.432, 9.962], [5.652, 2.505, 7.585], [5.761, 7.472, 9.743], [7.087, 6.556, 9.978], [10.332, 5.55, 12.167], [0.326, 8.301, 8.577], [8.22, 8.778, 11.934], [5.387, 7.601, 8.185], [7.51, 8.94, 7.119], [6.676, 0.21, 12.282], [4.191, 6.283, 13.431], [2.685, 3.723, 7.92], [7.8, 0.941, 7.709], [0.619, 2.916, 11.034], [9.202, 10.196, 5.563], [6.087, 1.555, 11.559], [0.176, 9.542, 5.895], [4.259, 7.376, 12.276], [9.549, 5.746, 5.815], [3.1, 1.417, 11.238], [9.781, 6.722, 11.212], [5.148, 8.707, 5.923], [6.307, 1.23, 8.357], [0.181, 9.492, 7.509], [1.865, 8.976, 11.132], [3.979, 4.26, 15.198], [9.506, 8.532, 9.515], [5.52, 8.384, 12.693], [7.365, 5.15, 9.228], [5.132, 10.328, 6.18], [8.94, 4.73, 12.545], [1.743, 5.409, 5.98], [5.978, 4.854, 8.422], [0.69, 4.502, 11.261], [0.517, 6.892, 7.787], [3.403, 1.951, 9.737], [4.545, 5.757, 14.965], [0.481, 6.482, 6.213], [0.49, 7.967, 5.427], [2.345, 2.781, 5.494], [3.814, 0.568, 5.634], [6.177, 8.967, 10.268], [1.613, 8.454, 9.606], [9.602, 2.41, 11.438], [2.765, 4.144, 6.35], [6.256, 7.944, 6.855], [7.856, 4.023, 10.252], [0.35, 0.508, 15.493], [8.501, 5.274, 8.091], [4.524, 1.666, 11.99], [6.557, 0.323, 5.517], [7.849, 10.387, 6.448], [6.632, 9.155, 11.805], [0.33, 9.135, 11.745], [1.267, 0.123, 5.322], [0.884, 2.538, 9.49], [5.297, 0.058, 7.805], [2.272, 2.344, 8.665], [1.971, 1.234, 7.536], [5.749, 4.013, 7.031], [7.004, 6.656, 6.236], [9.543, 8.29, 11.114], [9.964, 2.196, 23.242], [4.923, 4.705, 17.712], [7.13, 3.892, 19.987], [0.632, 5.754, 19.524], [9.572, 2.221, 17.996], [3.566, 3.944, 23.669], [2.123, 7.443, 22.147], [4.714, 5.693, 23.235], [3.203, 3.879, 18.405], [9.843, 7.508, 19.88], [7.227, 5.694, 18.12], [9.962, 5.695, 23.251], [5.964, 5.694, 21.65], [6.006, 0.443, 23.616], [0.436, 2.18, 19.562], [1.875, 3.934, 19.997], [8.814, 7.446, 23.678], [0.929, 3.589, 15.797], [8.817, 0.452, 23.677], [9.862, 0.384, 19.666], [8.815, 3.944, 23.672], [4.712, 9.19, 23.241], [0.503, 9.158, 19.527], [0.713, 9.188, 21.666], [4.359, 2.14, 17.914], [8.495, 3.973, 18.4], [9.482, 5.791, 15.13], [0.757, 3.946, 23.615], [6.987, 7.364, 20.054], [4.563, 7.175, 19.18], [9.923, 3.954, 19.843], [3.241, 9.192, 21.853], [9.695, 5.744, 18.082], [4.111, 6.867, 16.072], [3.143, 7.487, 17.671], [8.493, 2.196, 21.853], [0.757, 0.445, 23.615], [7.379, 7.445, 22.144], [7.022, 2.223, 17.988], [3.565, 7.443, 23.668], [9.964, 9.194, 23.253], [5.73, 5.521, 19.476], [8.492, 9.197, 21.866], [3.238, 5.694, 21.852], [8.317, 0.528, 18.256], [0.72, 2.194, 21.66], [4.503, 3.858, 19.979], [7.202, 0.651, 20.016], [0.712, 5.698, 21.664], [3.244, 2.192, 21.859], [6.006, 3.95, 23.616], [5.745, 2.143, 19.589], [3.566, 0.441, 23.672], [5.595, 9.03, 19.503], [9.198, 2.6, 14.161], [4.652, 0.386, 19.778], [2.787, 0.587, 16.168], [7.38, 0.446, 22.149], [1.864, 7.517, 19.91], [8.491, 5.696, 21.863], [6.005, 7.44, 23.611], [8.344, 7.419, 18.515], [7.377, 3.946, 22.144], [3.205, 0.429, 18.31], [4.712, 2.193, 23.248], [7.15, 9.235, 18.341], [5.966, 2.2, 21.665], [2.184, 5.672, 18.07], [0.756, 7.446, 23.625], [5.967, 9.189, 21.658], [2.128, 3.943, 22.143], [2.129, 0.442, 22.145], [9.145, 0.538, 13.849], [9.72, 8.676, 14.564], [1.406, 1.92, 16.127], [1.905, 0.424, 19.963], [7.789, 7.553, 16.47], [4.617, 6.893, 10.743], [8.126, 4.031, 16.314], [1.491, 9.666, 16.014], [1.793, 9.286, 17.894], [9.743, 3.925, 15.256], [8.753, 9.026, 16.075], [1.824, 2.205, 18.021], [7.741, 5.852, 15.862], [1.597, 7.867, 15.761], [5.749, 3.151, 16.053], [6.181, 5.457, 15.004], [4.296, 9.257, 17.882], [9.61, 9.108, 17.791], [8.063, 0.213, 16.06], [0.24, 7.115, 14.744]]}, "structure_after_r2SCAN": {"cell_angstrom": [10.5, 10.5, 29.0], "elements": "Si O O O O O O Si O Si O O Si O Si Si O O O O O O O Si O Si Si Si O Si O O Si O Si O O O Si Si O O O O O O Si Si O O O O O O Si Si O O O O O Si Si O O O O Si O Si O Si Hf O O Hf O O Hf Hf Hf O O Hf O O Hf O O O O O O Hf Hf O O Hf O O O O O O O O Hf O O Hf O O Hf Hf O O Hf O O O O O O Hf O Hf O O O Hf O O O Hf Hf Hf Hf O O O O O Hf Hf Nd O Ga O O O O Ga O Ga Ga O Ga O Nd O O O O Ga", "tags": "11101010101011101001100101010110001111101001011000011100110100110100000121111222111222112121221211121112111222122122121122212111121221212121222211111111111111111111", "positions_angstrom": [[8.327, 3.361, 11.716], [2.634, 10.325, 11.16], [0.678, 6.015, 13.326], [4.388, 4.452, 6.208], [2.793, 7.977, 12.062], [7.135, 4.186, 6.14], [1.784, 2.151, 11.858], [8.097, 5.47, 6.516], [6.916, 2.677, 12.179], [2.338, 1.19, 5.952], [6.298, 1.362, 9.958], [5.652, 2.505, 7.585], [5.759, 7.419, 9.739], [7.096, 6.524, 9.976], [10.28, 5.445, 12.161], [0.326, 8.301, 8.577], [8.211, 8.735, 11.943], [5.387, 7.601, 8.185], [7.51, 8.94, 7.119], [6.637, 0.137, 12.282], [4.144, 6.137, 13.377], [2.685, 3.723, 7.92], [7.8, 0.941, 7.709], [0.573, 2.852, 11.0], [9.202, 10.196, 5.563], [6.041, 1.487, 11.55], [0.176, 9.542, 5.895], [4.246, 7.26, 12.258], [9.549, 5.746, 5.815], [3.061, 1.366, 11.232], [9.756, 6.652, 11.225], [5.148, 8.707, 5.923], [6.307, 1.23, 8.357], [0.181, 9.492, 7.509], [1.856, 8.918, 11.145], [3.75, 3.991, 15.038], [9.509, 8.49, 9.529], [5.522, 8.261, 12.681], [7.378, 5.107, 9.246], [5.132, 10.328, 6.18], [8.899, 4.63, 12.537], [1.743, 5.409, 5.98], [5.978, 4.854, 8.422], [0.642, 4.439, 11.224], [0.517, 6.892, 7.787], [3.385, 1.902, 9.731], [4.333, 5.483, 14.899], [0.481, 6.482, 6.213], [0.49, 7.967, 5.427], [2.345, 2.781, 5.494], [3.814, 0.568, 5.634], [6.161, 8.917, 10.268], [1.612, 8.446, 9.598], [9.565, 2.325, 11.351], [2.765, 4.144, 6.35], [6.256, 7.944, 6.855], [7.856, 3.971, 10.252], [0.08, 0.193, 15.491], [8.501, 5.274, 8.091], [4.484, 1.572, 11.986], [6.557, 0.323, 5.517], [7.849, 10.387, 6.448], [6.61, 9.077, 11.803], [0.325, 9.043, 11.77], [1.267, 0.123, 5.322], [0.87, 2.518, 9.451], [5.297, 0.058, 7.805], [2.272, 2.344, 8.665], [1.971, 1.234, 7.536], [5.749, 4.013, 7.031], [7.004, 6.656, 6.236], [9.541, 8.22, 11.129], [9.655, 1.847, 23.244], [4.574, 4.417, 17.714], [6.828, 3.549, 19.976], [0.323, 5.415, 19.528], [9.275, 1.862, 18.0], [3.257, 3.596, 23.67], [1.814, 7.094, 22.148], [4.405, 5.344, 23.236], [2.882, 3.538, 18.437], [9.527, 7.166, 19.879], [6.92, 5.33, 18.083], [9.653, 5.346, 23.252], [5.655, 5.345, 21.652], [5.697, 0.094, 23.618], [0.134, 1.824, 19.568], [1.564, 3.585, 20.003], [8.505, 7.097, 23.679], [0.662, 3.224, 15.67], [8.508, 0.103, 23.678], [9.548, 0.036, 19.683], [8.506, 3.595, 23.674], [4.403, 8.841, 23.242], [0.201, 8.815, 19.545], [0.404, 8.839, 21.667], [4.057, 1.828, 17.906], [8.205, 3.612, 18.402], [9.27, 5.447, 15.152], [0.448, 3.598, 23.617], [6.671, 7.006, 20.04], [4.255, 6.822, 19.168], [9.616, 3.603, 19.841], [2.932, 8.843, 21.854], [9.389, 5.398, 18.083], [3.836, 6.545, 16.026], [2.839, 7.138, 17.623], [8.184, 1.847, 21.855], [0.448, 0.096, 23.617], [7.07, 7.096, 22.145], [6.721, 1.888, 17.978], [3.256, 7.094, 23.669], [9.655, 8.845, 23.254], [5.429, 5.185, 19.479], [8.183, 8.848, 21.868], [2.929, 5.344, 21.853], [8.014, 0.183, 18.282], [0.411, 1.845, 21.661], [4.204, 3.521, 19.979], [6.904, 0.317, 20.012], [0.403, 5.349, 21.665], [2.935, 1.843, 21.86], [5.697, 3.601, 23.617], [5.447, 1.803, 19.59], [3.257, 0.092, 23.673], [5.276, 8.668, 19.499], [8.894, 2.361, 13.96], [4.358, 0.044, 19.76], [2.502, 0.24, 16.178], [7.071, 0.097, 22.15], [1.548, 7.174, 19.912], [8.182, 5.347, 21.864], [5.696, 7.091, 23.613], [8.035, 7.067, 18.521], [7.068, 3.597, 22.145], [2.915, 0.092, 18.31], [4.403, 1.844, 23.249], [6.826, 8.893, 18.333], [5.657, 1.851, 21.666], [1.873, 5.33, 18.077], [0.447, 7.096, 23.626], [5.658, 8.84, 21.66], [1.819, 3.594, 22.144], [1.82, 0.093, 22.146], [8.866, 0.219, 13.981], [9.507, 8.352, 14.608], [1.151, 1.593, 16.121], [1.603, 0.106, 19.958], [7.531, 7.212, 16.469], [4.617, 6.81, 10.716], [7.867, 3.658, 16.278], [1.196, 9.341, 16.047], [1.479, 8.979, 17.915], [9.466, 3.57, 15.172], [8.489, 8.678, 16.093], [1.511, 1.887, 18.005], [7.535, 5.507, 15.887], [1.338, 7.533, 15.862], [5.464, 2.985, 16.143], [5.956, 5.152, 15.051], [3.976, 8.901, 17.884], [9.3, 8.776, 17.81], [7.806, -0.128, 16.022], [0.006, 6.785, 14.819]]}, "notes_on_the_results": {"known_limit": "Where our DFT code holds a lanthanide's 4f shell in the core, it uses pslibrary's PAW files with an added f projector. That projector was set by agreement with VASP, so a repeat in VASP isn't wholly independent. "}, "run_times": ["melt and quench of 2 cells with the learned potential PET-MAD, 64 runs (164 atoms): 2,640 to 5,559 s each on 4 vCPUs (AMD EPYC, Intel Xeon).", "r²SCAN relaxation in our DFT code, 128 runs (164 atoms): 117 to 1,167 s each on 16 vCPUs (AMD EPYC, Intel Xeon).", "HSE06 single point in our DFT code, 4 runs (164 atoms): 481 to 775 s each on 16 vCPUs (AMD EPYC, Intel Xeon)."]}